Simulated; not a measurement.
{"material": "amorphous Al₇₂B₂₀Ti₈ oxide", "family": "silicate glasses and oxynitrides", "design": {"base": "Al", "second": "B", "second_percent": 20, "third": "Ti", "third_percent": 8, "fourth": null, "fourth_percent": 0, "nitrogen": 0}, "nominal_atomic_percent": {"Al": 28.35, "B": 7.87, "O": 60.63, "Ti": 3.15}, "method": "One cell of this glass, which learned potentials quenched from the melt and DFT then relaxed. One cell's values scatter about the glass's. Springs kept the hot anions from pairing. So fast a quench leaves more disorder than a real glass has, and the composition may really crystallise or unmix. VASP then calculated the cells in r²SCAN+rVV10 at one k-point, without spin. A cell counts as relaxed if no force is over 0.15 eV/Å. A learned potential proposes how the ions follow a strain or a field, and directions in which it slides are pinned. That can leave one cell's modulus a fifth too high. The moduli are Voigt's averages, an upper bound. Neighbours are counted within 1.32 times the cation's usual distance to its three nearest anions, and their means are over the cations. The mean bond length averages each kind of bond's median. The formation energy is from the elements' crystals and molecules, whose runs had their own cutoff and k-meshes, with no correction. The electrons' responses are plain r²SCAN's. The spectrum is of independent electrons on a finer mesh, with the empty bands raised by HSE06's shift. Tauc's line is fitted where α is 30,000 to 200,000 per cm, and no gap is given where it ends well below the cells' lowest transitions. The index is at 633 nm, from ε∞ in a finite field, with that spectrum's dispersion.", "check_against_measurements": {"summary": "Against measurements on dense films and bulk glasses of oxides and oxynitrides, this method's mean error, and its root-mean-square error in a change, were: density 1% low and 5% (45 cases); Young's modulus 18% low and 21% (29 cases); index 1% high and 3% (34 cases); dielectric constant κ 3% low and 37% (76 cases); Tauc gap 13% low and 23% (31 cases, and 1 with no value). Over amorphous materials of all sorts, they were 1% high and 2% for 50 bond lengths, and 1% high and 13% for 53 coordination numbers. No formation energy or thermal conductivity was compared.", "properties": {"density": {"bar": "met", "least_change_taken_as_resolved": "12%"}, "Young's modulus": {"bar": "missed, with an error in a change of 21% (23% among films), against a bar of 11% and 64% for predicting no change", "least_change_taken_as_resolved": "26%"}, "refractive index": {"bar": "missed, with an error in a change of 4.1% among films, against a bar of 3.5% and 19% for predicting no change", "least_change_taken_as_resolved": "7%"}, "dielectric constant κ": {"bar": "missed, with an error in a change of 37% (45% among films), against a bar of 15% and 90% for predicting no change", "least_change_taken_as_resolved": "45%"}, "Tauc gap": {"bar": "missed, with an error in a change of 23%, against a bar of 9% and 39% for predicting no change", "least_change_taken_as_resolved": "26%"}, "mean bond length": {"bar": "missed, with an error in a change of 2.7% among films, against a bar of 2% and 22% for predicting no change", "least_change_taken_as_resolved": "4%"}, "mean coordination number": {"bar": "missed, with an error in a change of 13% (15% among films), against a bar of 10% and 69% for predicting no change", "least_change_taken_as_resolved": "17%"}}}, "atoms_in_the_cell": {"Al": 28, "B": 8, "O": 60, "Ti": 3}, "density_g_per_cm3": 3.006, "youngs_modulus_gpa": 138.105, "mean_coordination": 4.359, "mean_bond_length_angstrom": 1.764, "formation_energy_ev_per_atom": -3.078, "static_dielectric_constant": 7.758, "refractive_index": 1.694, "tauc_gap_ev": 4.53, "bulk_modulus_gpa": 112.094, "shear_modulus_gpa": 53.336, "electronic_dielectric_constant": 2.818, "hse06_gap_between_levels_at_gamma_ev": 4.421, "failures": [], "structure_from_the_learned_potential": {"cubic_cell_side_angstrom": 10.248, "positions_angstrom": {"Al": [[5.03, 2.059, 5.863], [7.376, 8.194, 2.632], [6.58, 3.118, 0.3], [1.347, 5.256, 4.622], [2.348, 2.282, 7.513], [7.833, 2.425, 5.126], [4.225, 3.709, 8.658], [3.039, 7.551, 9.48], [8.957, 6.626, 7.323], [2.09, 4.501, 10.06], [9.217, 1.414, 0.379], [3.841, 9.54, 5.543], [8.974, 4.114, 9.157], [2.687, 2.506, 4.623], [5.132, 6.46, 7.373], [0.261, 6.473, 9.512], [1.364, 2.942, 2.285], [5.099, 7.176, 3.894], [1.985, 7.544, 7.093], [1.346, 0.033, 8.904], [9.578, 1.634, 7.458], [9.411, 9.008, 0.845], [4.579, 9.392, 1.772], [3.673, 1.594, 0.366], [10.17, 6.76, 2.302], [7.233, 7.156, 9.845], [2.006, 7.965, 4.415], [6.551, 9.06, 7.615]], "B": [[6.835, 6.506, 5.33], [6.472, 3.808, 7.604], [2.089, 0.215, 2.781], [9.251, 4.041, 1.517], [6.357, 0.508, 10.062], [6.305, 0.336, 3.808], [8.849, 9.452, 6.408], [9.635, 4.211, 6.286]], "O": [[5.781, 3.3, 1.876], [7.314, 1.413, 0.362], [9.447, 0.26, 1.8], [6.415, 1.273, 4.841], [8.232, 8.431, 7.139], [6.576, 2.957, 6.56], [7.642, 6.09, 6.278], [9.217, 2.886, 6.234], [4.721, 5.673, 2.994], [6.431, 6.01, 0.618], [2.475, 3.779, 8.533], [5.32, 9.247, 6.422], [4.968, 2.654, 9.855], [6.631, 10.176, 8.908], [5.377, 4.718, 7.694], [1.861, 3.077, 6.014], [9.634, 9.167, 5.352], [5.623, 8.003, 2.343], [9.4, 2.348, 9.071], [9.596, 5.119, 2.224], [8.187, 3.95, 0.643], [2.632, 1.134, 9.303], [8.471, 0.454, 6.809], [2.464, 3.056, 0.94], [7.414, 9.771, 3.529], [4.166, 2.384, 7.372], [9.432, 4.78, 7.511], [0.248, 4.696, 9.922], [10.007, 4.942, 5.241], [0.968, 1.046, 7.489], [9.966, 2.817, 1.592], [0.388, 7.06, 7.766], [4.405, 3.206, 4.573], [2.113, 6.488, 5.62], [4.03, 7.913, 0.605], [2.049, 8.722, 8.692], [2.236, 8.917, 5.992], [2.975, 0.113, 1.719], [6.173, 7.468, 8.429], [7.236, 3.82, 4.177], [7.181, 3.746, 8.768], [6.994, 7.038, 4.081], [4.036, 5.045, 10.189], [1.387, 9.453, 3.378], [1.265, 6.678, 3.383], [3.552, 6.942, 7.874], [10.024, 10.148, 9.776], [0.066, 7.522, 0.687], [7.697, 8.446, 0.728], [8.632, 6.399, 9.126], [9.143, 8.113, 2.775], [3.621, 0.999, 5.298], [3.774, 8.306, 4.135], [1.977, 6.287, 9.98], [5.429, 6.483, 5.604], [5.139, 0.308, 0.49], [5.174, 0.178, 3.145], [1.922, 3.944, 3.586], [9.039, 1.446, 4.176], [1.839, 1.512, 3.238]], "Ti": [[4.782, 6.193, 1.141], [9.424, 10.1, 3.685], [5.635, 3.998, 3.45]]}}, "structure_relaxed_by_dft": {"cubic_cell_side_angstrom": 10.243, "positions_angstrom": {"Al": [[5.028, 2.057, 5.855], [7.371, 8.187, 2.636], [6.577, 3.116, 0.302], [1.341, 5.278, 4.599], [2.354, 2.256, 7.527], [7.822, 2.445, 5.121], [4.226, 3.707, 8.651], [3.047, 7.538, 9.474], [8.951, 6.618, 7.323], [2.082, 4.497, 10.051], [9.218, 1.414, 0.384], [3.838, 9.538, 5.542], [8.966, 4.11, 9.155], [2.673, 2.506, 4.631], [5.127, 6.454, 7.366], [0.26, 6.47, 9.507], [1.367, 2.95, 2.286], [5.092, 7.182, 3.898], [1.982, 7.543, 7.091], [1.346, 0.027, 8.904], [9.577, 1.63, 7.45], [9.409, 9.006, 0.856], [4.578, 9.388, 1.764], [3.672, 1.591, 0.363], [10.156, 6.757, 2.299], [7.226, 7.157, 9.844], [1.995, 7.973, 4.416], [6.545, 9.053, 7.606]], "B": [[6.848, 6.485, 5.316], [6.478, 3.809, 7.594], [2.086, 0.218, 2.778], [9.243, 4.039, 1.521], [6.356, 0.505, 10.054], [6.302, 0.342, 3.803], [8.85, 9.435, 6.402], [9.641, 4.207, 6.284]], "O": [[5.771, 3.311, 1.876], [7.315, 1.412, 0.366], [9.45, 0.266, 1.808], [6.411, 1.286, 4.832], [8.225, 8.41, 7.135], [6.578, 2.961, 6.547], [7.659, 6.069, 6.261], [9.206, 2.881, 6.231], [4.7, 5.678, 2.999], [6.438, 6.011, 0.633], [2.476, 3.766, 8.532], [5.325, 9.24, 6.402], [4.965, 2.654, 9.854], [6.624, 10.163, 8.899], [5.376, 4.719, 7.686], [1.846, 3.043, 6.031], [9.632, 9.145, 5.34], [5.618, 8.008, 2.352], [9.397, 2.343, 9.064], [9.587, 5.119, 2.232], [8.178, 3.947, 0.645], [2.633, 1.137, 9.284], [8.475, 0.442, 6.812], [2.468, 3.056, 0.938], [7.412, 9.763, 3.54], [4.175, 2.376, 7.371], [9.434, 4.773, 7.515], [0.244, 4.693, 9.925], [10.012, 4.942, 5.238], [0.964, 1.026, 7.486], [9.963, 2.812, 1.593], [0.387, 7.056, 7.761], [4.394, 3.213, 4.577], [2.105, 6.494, 5.614], [4.04, 7.9, 0.602], [2.055, 8.715, 8.694], [2.237, 8.92, 5.996], [2.97, 0.11, 1.715], [6.166, 7.461, 8.424], [7.228, 3.846, 4.172], [7.179, 3.747, 8.765], [6.995, 7.012, 4.059], [4.046, 5.05, 10.17], [1.379, 9.455, 3.381], [1.262, 6.686, 3.372], [3.545, 6.927, 7.866], [10.026, 10.139, 9.78], [0.064, 7.516, 0.686], [7.689, 8.449, 0.732], [8.624, 6.393, 9.124], [9.141, 8.118, 2.772], [3.62, 0.999, 5.287], [3.764, 8.314, 4.131], [1.977, 6.283, 9.976], [5.433, 6.483, 5.6], [5.134, 0.306, 0.486], [5.173, 0.19, 3.129], [1.923, 3.952, 3.591], [9.02, 1.453, 4.175], [1.843, 1.52, 3.236]], "Ti": [[4.779, 6.176, 1.143], [9.42, 10.102, 3.689], [5.622, 4.007, 3.453]]}}, "run_times": ["melt and quench on the learned potential PET-MAD-S 1.6 (with VASP's single points, to correct its pressure), 6 runs (99 to 102 atoms): 7,430 to 9,478 s each on 4 vCPUs (AMD EPYC).", "r²SCAN+rVV10 relaxation in VASP, 6 runs (99 to 102 atoms): 229 to 487 s each on 16 vCPUs (AMD EPYC, Intel Xeon).", "r²SCAN response to a field in VASP, 4 runs (99 atoms): 725 to 1,051 s each on 16 vCPUs (AMD EPYC, Intel Xeon).", "r²SCAN+rVV10 force constants in VASP, 4 runs (99 atoms): 498 to 594 s each on 16 vCPUs (AMD EPYC, Intel Xeon).", "r²SCAN+rVV10 elastic constants in VASP, 6 runs (99 to 102 atoms): 529 to 1,018 s each on 16 vCPUs (AMD EPYC, Intel Xeon).", "HSE06 levels in VASP, 4 runs (99 atoms): 90 to 149 s each on 16 vCPUs (AMD EPYC, Intel Xeon).", "r²SCAN optical spectrum in VASP, 4 runs (99 atoms): 384 to 457 s each on 16 vCPUs (AMD EPYC, Intel Xeon)."]}